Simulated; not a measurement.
{"formula": "Nb3Si", "space_group": "Pm-3n", "property": "surface energy and work function", "of": {"face": "(1 1 0)", "terminations": ["half a plane of Si, with Nb at 0.90 Å beneath it as cut", "half a plane of Si, with Nb at 0.90 Å beneath it as cut"]}, "method": {"name": "r²SCAN on a slab", "program": "dft", "known_error": "In our r²SCAN tests, work functions were 0.2 eV too low on average and up to 0.7 (37 faces of 16 crystals), and five elements' mean surface energies within 21% of measurement; compounds' are untested."}, "notes": ["The surface stress is rough: in our test on one face of a metal, it went from 0.8 to 1.9 N/m with the mesh and the thickness.", "The cut leaves half of one plane on each side, and a face that ends in a whole plane can have very different values.", "The slab's two sides end in the same planes, but their atoms may lie differently, so its energy and stress are their means, and any pair of numbers has one for each.", "The slab is bare and stoichiometric. A learned potential (PET-OMat) chose its cut and starting positions, from which r²SCAN relaxed it, with its middle held. A reconstruction may have been missed, and no other thickness was tried.", "The remaining notes are on the crystal's structure and ground state.", "A real form can lie above another if it is made at high pressure or temperature. DFT can also misrank two forms, as r²SCAN puts rutile above anatase, and hcp Co above bcc."], "caution": "The crystal's structure or ground state is in some doubt; see the notes after the results.", "values": {"mean_surface_energy_J_per_m2": 2.26, "work_function_eV": [4.17, 4.38], "mean_tensile_surface_stress_averaged_over_directions_N_per_m": 2.1, "outer_atoms_move_out_from_slab_middle_A": [{"Si": -0.33}, {"Si": -0.29}]}, "structure": {"cell": {"a": 5.098}, "sites": [["Nb", "6c", 0.25, 0, 0.5], ["Si", "2a", 0, 0, 0]], "relaxed_in": "r²SCAN", "starting_structure": "a calculated one from the Materials Project", "slab": {"atoms": 48, "thickness_A": 10.8, "surface_cell": {"a": 5.1, "b": 14.42, "gamma": 90.0}}}, "ground_state": {"method": "r²SCAN", "program": "dft", "energy_above_hull_meV_per_atom": 84, "magnetic_order": "none"}, "notes_on_the_results": {"notes": ["The cut breaks 32.7 Nb–Si (2.85 Å) and 27.2 Nb–Nb (2.55 to 3.12 Å) bonds per nm², for the two new faces together.", "Another cut of this face gives 2.18 J/m², as the mean of its two sides.", "The remaining notes are on the crystal's structure and ground state.", "Another structure of this formula, a measured one (COD 2106741) in space group P4_2/n, lies 74 meV per atom below the crystal."]}, "run_times": {"this_property": ["The learned potential PET-OMat, first guess at the structure, which DFT may not use (8 atoms): 10 s on 4 vCPUs (AMD EPYC).", "The learned potential PET-OMat, screening and relaxations of candidate slabs, 3 runs (at most 112 atoms): from 40 s (1 face) to 73 s (8 faces) on 16 vCPUs (AMD EPYC), summing to 2.7 min.", "r²SCAN relaxation in a fixed cell, 3 runs (cell with vacuum): from 24 s (40 atoms, 25 k-points, 7 steps) to 1.8 min (48 atoms, 24 k-points, 5 steps) on 16 vCPUs (AMD EPYC), summing to 2.7 min.", "r²SCAN relaxation in a fixed cell (24 atoms, 64 k-points, cell with vacuum, 6 steps): 2.1 min on 4 vCPUs (Intel Xeon 6975P-C).", "r²SCAN relaxation in a fixed cell, 2 runs (cell with vacuum): 4 s (24 atoms, 40 k-points, 5 steps) and 7 s (48 atoms, 32 k-points, 8 steps) on one H100 GPU.", "r²SCAN single point, 7 runs: from 24 s (8 atoms, 1,573 k-points) to 89 s (8 atoms, 1,792 k-points) on 4 vCPUs, summing to 7.5 min.", "r²SCAN single point, 5 runs: from 16 s (16 atoms, 832 k-points) to 1.9 min (48 atoms, 44 k-points, cell with vacuum) on 16 vCPUs, summing to 5.1 min.", "Together these used 3.4 vCPU-hours and 11 s of an H100.", "These runs were for 6 cuts of its faces together."]}}